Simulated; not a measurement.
{"property": "migration barrier of a dopant or an impurity", "host": "HfO2", "host_structure": "monoclinic", "guest": "In", "defect": "interstitial In", "charge": 3, "unpaired_electrons": 0, "choice_of_charge": "A rough first look in r²SCAN tried the charges +3 and +1. This one was taken as the lowest of those over part of the gap. It needn't be the stable one at a given Fermi level.", "definition": "The highest point of the lowest path that was found on which the guest can travel without end in at least one direction, counted from the defect's lowest form (a form is a relaxed local minimum), at a fixed charge and spin. As for diffusion in equilibrium, the path needn't pass through that form, though a guest that starts there has to get out of it first. The guest may take a host atom's site while that atom stays beside it (within 3.3 Å for the lowest form, unless the path has a lower one, and about 4.7 Å on the way, or 0.3 Å more in the larger cell). It leaves out the energy to form the defect, and any trapping at others.", "method": "Plane-wave PAW DFT in our DFT code, on the host's r²SCAN lattice, with the supercell fixed and all atoms free. Forms were relaxed from many starts and joined by climbing-image elastic bands, in r²SCAN at 420 eV, in 96 sites with one mean-value k-point. The search then went on from its low forms and hops in 240 sites with the Γ point. In all it took 126 relaxations and 82 bands in r²SCAN. r²SCAN's barrier is from single points on the deciding structures, at 520 eV with one mean-value k-point. HSE06's adds to each of those the change from r²SCAN to HSE06 in the 96-site cell, where both relaxed the forms and the bands. HSE06 had no search of its own. The barrier has no spin polarisation. Single points at 420 eV, with the searches' k-points, then tested the lowest form and the highest saddle against r²SCAN's triplet and, if that lay under 2.5 eV above, against a start with opposite spins. Warnings about magnetism can come from those. A charged cell has a uniform background, and no correction, which would nearly cancel in a barrier. There is no zero-point, thermal, spin–orbit or added dispersion term.", "known_errors": "Against measured barriers of interstitials, r²SCAN missed 13 in covalent semiconductors, mostly silicon, by 0.11 eV on average (at worst 0.75 too low); 5 of H, Li and He in TiO₂, SnO₂ and In₂O₃ by 0.42 eV on average (at worst 1.15 too low); and 10 loosely measured ones, most in nitrides, by 0.43 eV on average (at worst 1.15 too low). HSE06 did about as well. None was of a halogen or in HfO₂, ZrO₂ or Al₂O₃, and a measured barrier can include trapping or be along a harder direction. The search can miss a lower form or path. A second one, with other random starts and twice the effort, moved 3 of 97 barriers by over 0.1 eV. VASP, on the same structures, came within 0.02 eV of 18 r²SCAN barriers of closed-shell defects in hosts with a gap, on average, and 0.11 at worst.", "migration_barrier_eV": {"r2SCAN": 2.39, "HSE06": 2.35}, "r2SCAN_barrier_is_for_travel": "within the (-1 0 2) plane", "directions": {"about": "These are r²SCAN's as relaxed, and those by extent count from form A. Directions and planes are in the conventional cell, and stand for their equivalents, which together may span more dimensions than one path does. All but the lowest had a lighter search, and so are upper bounds.", "r2SCAN_barriers_by_extent_of_travel_eV": {"within the (-1 0 2) plane": 2.4, "in all three dimensions": 2.48}}, "path": {"about": "Structures and energies here are r²SCAN's as relaxed, before the final single points, and energies count from form A. A letter stands for all of a form's copies by symmetry, and a hop may be taken either way. Up to five of the lowest forms are listed, with those on the path. Other atoms than those named may lie well off their sites.", "forms": {"A": {"r2SCAN_energy_eV": 0.0, "is": "In between the sites. Nearest to the guest are 5 O at 2.02 to 2.15 Å."}, "B": {"r2SCAN_energy_eV": 0.62, "is": "In 0.6 Å from a site of Hf, with a displaced Hf atom 2.6 Å from it. Nearest to the guest are 4 O at 2.03 to 2.21 Å and 2 O at 2.41 to 2.42 Å."}, "C": {"r2SCAN_energy_eV": 1.19, "is": "In 0.4 Å from a site of Hf, with a displaced Hf atom 2.9 Å from it. Nearest to the guest are 7 O at 2.09 to 2.34 Å."}, "D": {"r2SCAN_energy_eV": 1.27, "is": "In on a site of Hf, with a displaced Hf atom 3.0 Å from it. Nearest to the guest are 7 O at 2.05 to 2.37 Å."}, "E": {"r2SCAN_energy_eV": 1.42, "is": "In on a site of Hf, with a displaced Hf atom 3.2 Å from it. Nearest to the guest are 6 O at 2.04 to 2.37 Å."}, "F": {"r2SCAN_energy_eV": 1.69, "is": "In between the sites. Nearest to the guest are 5 O at 1.99 to 2.21 Å."}, "G": {"r2SCAN_energy_eV": 2.01, "is": "In between the sites. Nearest to the guest are 6 O at 2.02 to 2.36 Å."}}, "hops": [{"hop": 1, "between": ["A", "G"], "largest_moves": "Hf by 1.6 Å and In by 1.4 Å", "r2SCAN_energies_along_it_eV": [0.0, 0.15, 0.69, 1.73, 2.4, 2.1, 2.01], "is_the_highest": true}, {"hop": 2, "between": ["G", "B"], "largest_moves": "In by 2.0 Å", "r2SCAN_energies_along_it_eV": [2.01, 2.07, 1.91, 1.22, 0.75, 0.62]}, {"hop": 3, "between": ["F", "B"], "largest_moves": "In by 2.6 Å", "r2SCAN_energies_along_it_eV": [1.69, 1.7, 1.72, 1.97, 2.2, 1.86, 1.07, 0.71, 0.62]}, {"hop": 4, "between": ["A", "F"], "largest_moves": "Hf by 1.5 Å", "r2SCAN_energies_along_it_eV": [0.0, 0.37, 1.45, 2.0, 1.69]}], "a_sequence_of_hops_that_repeats": [1, 2, 3, 4], "at_the_highest_saddle": "Nearest to the guest are 4 O at 2.01 to 2.13 Å and 2 O at 2.34 to 2.36 Å."}, "r2SCAN_as_relaxed_by_sites_in_the_supercell_eV": {"96": 2.51, "240": 2.4, "96, for the larger cell's form and saddle": 2.51}, "structures": {"about": "The cells are the host's r²SCAN ones. The atoms are those within 4.5 Å of the guest, in Å from it, as r²SCAN relaxed them. The saddle needn't lie beside the lowest form.", "space_group": "P2_1/c (14)", "conventional_cell_ang": [[5.114, 0.0, 0.0], [0.0, 5.182, 0.0], [-0.871, 0.0, 5.223]], "supercell_ang": [[-3.373, 10.363, -10.446], [3.373, 10.363, 10.446], [14.471, 0.0, 5.223]], "lowest_form": ["In 0.00 0.00 0.00", "O -0.40 1.10 1.65", "O -0.96 -1.62 0.74", "O -0.38 -0.69 -1.95", "O 0.17 1.84 -1.02", "O 1.87 -1.00 -0.34", "Hf 1.60 0.47 -2.04", "Hf -2.34 -0.04 1.53", "O 2.46 1.45 -0.13", "O 1.45 -1.13 2.24", "O -2.65 1.39 -0.03", "Hf 0.95 2.71 0.92", "Hf 0.89 -2.76 0.96", "Hf -1.68 -2.30 -1.29", "O -3.20 -1.09 -0.25", "Hf 3.13 0.00 1.34", "O 0.10 -3.27 -0.96", "O 1.96 1.54 2.51", "Hf 0.42 0.40 3.55", "O -1.36 -0.66 3.27", "Hf -1.61 3.00 -1.28", "O -2.22 1.50 -2.66", "O -0.82 3.63 0.61", "O 0.61 1.07 -3.67", "O 2.44 -1.13 -2.98", "Hf -1.18 -0.03 -3.89", "O -2.71 -1.17 -2.88", "Hf -3.82 0.39 -1.69", "O -3.17 1.51 2.59", "Hf 3.56 -2.20 -1.29", "O 3.02 1.61 -2.81", "O 2.43 -3.72 -0.07", "O -0.31 -4.18 1.63"], "highest_saddle": ["In 0.00 0.00 0.00", "O -1.17 1.22 1.09", "O 1.39 -1.04 -1.08", "O -1.48 -1.47 -0.03", "O 0.64 -1.20 1.64", "O 1.69 1.47 -0.68", "O -0.57 1.70 -1.53", "O 1.12 1.63 1.95", "Hf 0.65 0.39 -2.68", "Hf 0.21 2.79 0.35", "Hf 0.24 -2.83 0.31", "O -1.04 -0.75 -2.68", "Hf -2.91 -0.03 0.79", "Hf -0.25 0.42 3.00", "Hf 3.19 0.23 -0.09", "O -2.00 -0.67 2.59", "O -3.36 1.42 -0.69", "O -0.55 -3.32 -1.58", "Hf -2.27 -2.23 -1.93", "O -1.50 3.69 -0.05", "O 3.65 -1.66 -0.07", "O 3.19 -0.69 2.45", "O -3.83 -1.10 -0.91", "Hf -2.26 2.96 -1.91", "O 1.75 -1.16 -3.64", "Hf 2.90 -2.32 -1.98", "O 1.81 -3.77 -0.73", "O 2.22 1.56 -3.37", "Hf 2.05 -2.11 3.22", "O 1.37 -3.69 1.90", "O -1.45 1.87 3.68", "O 1.29 4.09 -0.94", "O -0.98 -4.17 1.01", "O 0.44 -1.08 4.29", "O -0.14 1.08 -4.36"]}, "warnings_in_any_run_including_those_set_aside": {"cutoff_below_recommended": "The cutoff of 420 eV is below the recommended 500 eV.", "changed_orbitals": "An atom's p, d or f electrons moved to other orbitals or atoms between two SCF runs.", "neb_end_point": "The first end point is at least 1.306 eV higher than another geometry on the same side of the energy maximum, so the barrier from this end point is underestimated."}, "run_times": ["a first look at one charge, with several r²SCAN relaxations side by side, in our DFT code (97 atoms): 365 s on 16 vCPUs (AMD EPYC).", "a stretch of the search, which is many r²SCAN relaxations and elastic bands, in our DFT code, 4 runs (97 to 241 atoms): 1,025 to 6,510 s each on 16 vCPUs (AMD EPYC).", "r²SCAN single point, in our DFT code, 2 runs (97 atoms): 41 to 48 s each on 16 vCPUs (AMD EPYC).", "r²SCAN single point, at the higher cutoff and on the finer mesh, in our DFT code, 4 runs (241 atoms): 123 to 143 s each on 16 vCPUs (AMD EPYC).", "relaxations in r²SCAN and then in HSE06, in our DFT code (97 atoms): 184 s on 16 vCPUs (AMD EPYC).", "elastic bands in r²SCAN and then in HSE06, with their ends' relaxations, in our DFT code, 3 runs (97 atoms): 642 to 841 s each on 16 vCPUs (AMD EPYC).", "HSE06 single point, in our DFT code (97 atoms): 97 s on 16 vCPUs (AMD EPYC).", "r²SCAN single points that test a closed shell against spin-polarised states, in our DFT code, 3 runs (97 to 241 atoms): 86 to 264 s each on 16 vCPUs (AMD EPYC)."]}